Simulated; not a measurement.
{"material": "amorphous Sr₀.₇Hf₀.₃O₁.₃ on InGaSb₂", "family": "amorphous insulators on silicon, germanium and other cubic channels", "design": {"channel": "InGaSb2", "host": "Sr", "guest": "Hf", "share": 0.3, "nitrogen": 0}, "what": "one periodic stack of amorphous Sr₀.₇Hf₀.₃O₁.₃ and InGaSb₂(001), with two interfaces", "formula": "Ga24Hf21In24Sr49O103Sb40", "method": "A stack is periodic, with two abrupt interfaces on InGaSb₂(001), and has no native oxide, interlayer, hydrogen or fixed charge. Both of the channel's faces end in Ga and In. The insulator has just enough extra anions to take the electrons of the faces' cut bonds. The channel is an unstrained, ordered cell of eight atoms, and not a random alloy. The insulator was melted and quenched between the faces by the learned potential PET-MAD, with every mass set to 25 u, under restraints that keep the channel whole, its back bonds free of anions, the anions apart and the film unpolarised. Then r²SCAN relaxed it for up to about eight steps at one k-point, with the channel's inner planes held, and lined up the two sides by the potentials at their atoms. The insulator's edges are medians over 6 cells of the glass alone, which PET-MAD quenched and r²SCAN relaxed. They are from PBE0 with 1/ε∞ of exact exchange, in one snapshot of PET-MAD's zero-point and 300 K vibrations. The channel's edges are HSE06's at r²SCAN's lattice, with the valence edge raised as spin–orbit coupling raises r²SCAN's. The code is our DFT code, but for the channel's lattice and spin–orbit shift and the glass's ε∞, which are VASP's.", "check_against_measurements": {"summary": "This method failed its check, against internal photoemission from one group on 12 channels and photoemission from seven groups on silicon. Between channels, a change in the insulator's conduction edge over the channel's valence edge was 0.68 eV off (root mean square), where 0.5 was allowed and predicting no change gives 0.70. A change of insulator was 0.69 eV off for electrons, against 0.64, and 0.87 for holes, against 0.92. Without silica, both were about twice as far off as predicting no change. Against internal photoemission, the conduction edges of insulators other than silica lay 0.5 eV too low on silicon, on average, and 0.5 eV too high on germanium. Barriers for holes were 0.7 eV too high on average, and Al₂O₃'s and HfO₂'s on silicon 0.9 to 2.3 eV too high. Nine of the alloy channels weren't compared, SiGe among them. The channel's gap, which the barrier for electrons subtracts, is unchecked, as are the density, the permittivity and the bonds.", "properties": {}}, "caveats": ["The potential feels no long-range field, and it sets where the ions near the interface end up, and so the interface's dipole. Melting eight pairs again in r²SCAN moved their mean barriers by up to 0.7 eV, and the standard errors leave that out.", "A stack has a gap if r²SCAN gives it over 0.3 eV at its one k-point. The others are averaged in, and the mean is unsound if they are the majority.", "By our own rule, a cell is partly crystallised if its cations' strongest Bragg peak is over half a perfect crystal's. Glassy ones have 0.15 to 0.4 of it, and some lie between.", "The hybrid's gaps of these glasses can miss those of real films by about 2 eV either way. Silica's is 9.9 eV against a measured 8.9 (Afanas'ev and Stesmans, 2000)."], "caution": "Some of these results are doubtful; see the notes after them.", "this_stack": {"electron_barrier_ev": 2.29, "hole_barrier_ev": 2.913, "r2scan_gap_at_one_k_point_ev": 0.809}, "mean_of_all_stacks": {"electron_barrier_ev": 2.58, "hole_barrier_ev": 2.623, "percent_with_a_gap": 90.0}, "partly_crystallised": false, "strongest_bragg_peak_of_the_cations": 0.195, "mean_atom_of_the_channel_faces": {"bonds_to_insulator_anions": 2.125, "bonds_to_insulator_cations": 0.125, "bonds_along_the_face": 0.0, "share_with_under_four_bonds": 0.0}, "largest_force_left_ev_angstrom": 0.198, "quench_ps": 13.8, "structure_from_learned_potential": {"lattice_angstrom": [[12.697, 0.0, 0.0], [0.0, 12.697, 0.0], [0.0, 0.0, 36.481]], "sites_fractional": [["Ga", 0.024, 0.0237, 0.4454], ["In", 0.2306, 0.2198, 0.4429], ["Ga", 0.9671, 0.4914, 0.446], ["In", 0.2903, 0.796, 0.4294], ["Ga", 0.4688, 0.9862, 0.4328], ["In", 0.7842, 0.2946, 0.4426], ["Ga", 0.5512, 0.5325, 0.4528], ["In", 0.7279, 0.7452, 0.4369], ["Sb", 0.1083, 0.3734, 0.3993], ["Sb", 0.3721, 0.1288, 0.3911], ["Sb", 0.1124, 0.8868, 0.3938], ["Sb", 0.4008, 0.633, 0.3911], ["Sb", 0.6154, 0.3863, 0.3996], ["Sb", 0.8889, 0.1341, 0.3993], ["Sb", 0.6073, 0.8761, 0.3907], ["Sb", 0.8841, 0.6327, 0.3962], ["Ga", 0.0012, 0.25, 0.3503], ["In", 0.2474, 0.0001, 0.3473], ["Ga", 0.0019, 0.7527, 0.3496], ["In", 0.2525, 0.5051, 0.3511], ["Ga", 0.5002, 0.2543, 0.3505], ["In", 0.7535, 0.0048, 0.351], ["Ga", 0.4996, 0.7517, 0.3452], ["In", 0.7502, 0.5032, 0.3511], ["Sb", 0.1164, 0.125, 0.3045], ["Sb", 0.3836, 0.375, 0.3045], ["Sb", 0.1164, 0.625, 0.3045], ["Sb", 0.3836, 0.875, 0.3045], ["Sb", 0.6164, 0.125, 0.3045], ["Sb", 0.8836, 0.375, 0.3045], ["Sb", 0.6164, 0.625, 0.3045], ["Sb", 0.8836, 0.875, 0.3045], ["Ga", 0.0, 0.0, 0.261], ["In", 0.25, 0.25, 0.261], ["Ga", 0.0, 0.5, 0.261], ["In", 0.25, 0.75, 0.261], ["Ga", 0.5, 0.0, 0.261], ["In", 0.75, 0.25, 0.261], ["Ga", 0.5, 0.5, 0.261], ["In", 0.75, 0.75, 0.261], ["Sb", 0.1164, 0.375, 0.2175], ["Sb", 0.3836, 0.125, 0.2175], ["Sb", 0.1164, 0.875, 0.2175], ["Sb", 0.3836, 0.625, 0.2175], ["Sb", 0.6164, 0.375, 0.2175], ["Sb", 0.8836, 0.125, 0.2175], ["Sb", 0.6164, 0.875, 0.2175], ["Sb", 0.8836, 0.625, 0.2175], ["Ga", 0.0, 0.25, 0.174], ["In", 0.25, 0.0, 0.174], ["Ga", 0.0, 0.75, 0.174], ["In", 0.25, 0.5, 0.174], ["Ga", 0.5, 0.25, 0.174], ["In", 0.75, 0.0, 0.174], ["Ga", 0.5, 0.75, 0.174], ["In", 0.75, 0.5, 0.174], ["Sb", 0.1164, 0.125, 0.1305], ["Sb", 0.3836, 0.375, 0.1305], ["Sb", 0.1164, 0.625, 0.1305], ["Sb", 0.3836, 0.875, 0.1305], ["Sb", 0.6164, 0.125, 0.1305], ["Sb", 0.8836, 0.375, 0.1305], ["Sb", 0.6164, 0.625, 0.1305], ["Sb", 0.8836, 0.875, 0.1305], ["Ga", 0.999, 0.0002, 0.09], ["In", 0.2488, 0.2489, 0.0851], ["Ga", 0.9968, 0.5024, 0.0835], ["In", 0.2562, 0.7411, 0.0872], ["Ga", 0.5028, 0.9976, 0.0871], ["In", 0.7583, 0.2434, 0.0859], ["Ga", 0.5093, 0.492, 0.09], ["In", 0.75, 0.7496, 0.0852], ["Sb", 0.1139, 0.3623, 0.0363], ["Sb", 0.3803, 0.1118, 0.044], ["Sb", 0.1028, 0.8636, 0.0494], ["Sb", 0.3945, 0.6078, 0.0463], ["Sb", 0.624, 0.3771, 0.0439], ["Sb", 0.8914, 0.11, 0.0419], ["Sb", 0.6083, 0.8695, 0.0408], ["Sb", 0.8721, 0.6235, 0.0381], ["Ga", 0.0385, 0.1927, 0.9941], ["In", 0.2292, 0.9858, 0.0069], ["Ga", 0.9765, 0.7797, 0.9978], ["In", 0.2921, 0.4598, 0.0006], ["Ga", 0.4879, 0.2533, 0.0069], ["In", 0.7648, 0.9678, 0.999], ["Ga", 0.5108, 0.7201, 0.9996], ["In", 0.7047, 0.5231, 0.989], ["Hf", 0.4927, 0.8558, 0.7405], ["Sr", 0.2334, 0.5431, 0.4573], ["O", 0.7449, 0.8394, 0.4818], ["O", 0.7564, 0.5311, 0.6323], ["Sr", 0.4029, 0.6437, 0.8186], ["O", 0.7814, 0.4407, 0.8436], ["Sr", 0.4006, 0.0488, 0.5159], ["O", 0.5552, 0.1407, 0.5445], ["O", 0.7444, 0.694, 0.5505], ["O", 0.5677, 0.4494, 0.498], ["O", 0.2804, 0.0448, 0.8098], ["Hf", 0.5173, 0.3551, 0.7734], ["Sr", 0.854, 0.8569, 0.5369], ["Sr", 0.6241, 0.8201, 0.8292], ["O", 0.1069, 0.0154, 0.8901], ["O", 0.1503, 0.1093, 0.9807], ["O", 0.2175, 0.7259, 0.4748], ["O", 0.6746, 0.1295, 0.6117], ["Sr", 0.5759, 0.5199, 0.6583], ["O", 0.2605, 0.8948, 0.96], ["O", 0.5464, 0.6531, 0.8596], ["O", 0.8773, 0.8607, 0.9733], ["O", 0.5225, 0.9401, 0.6928], ["O", 0.5796, 0.0312, 0.8353], ["Sr", 0.7623, 0.1893, 0.5531], ["O", 0.7946, 0.6923, 0.6847], ["O", 0.011, 0.1226, 0.6793], ["O", 0.4956, 0.2486, 0.7296], ["Sr", 0.6677, 0.6678, 0.7434], ["O", 0.834, 0.4939, 0.9557], ["O", 0.3337, 0.2084, 0.6838], ["Hf", 0.5022, 0.342, 0.9323], ["O", 0.8001, 0.3167, 0.9039], ["Sr", 0.3647, 0.3185, 0.8554], ["O", 0.3997, 0.021, 0.8849], ["O", 0.9597, 0.4657, 0.5886], ["Sr", 0.9898, 0.2534, 0.8871], ["Sr", 0.7446, 0.5143, 0.5199], ["Sr", 0.8633, 0.4461, 0.7816], ["O", 0.1513, 0.1053, 0.6258], ["Sr", 0.8297, 0.1324, 0.6494], ["O", 0.2333, 0.1727, 0.5533], ["O", 0.7182, 0.1042, 0.7046], ["Sr", 0.0352, 0.755, 0.4767], ["Sr", 0.9717, 0.7579, 0.6759], ["O", 0.2522, 0.7216, 0.9058], ["Hf", 0.2411, 0.7323, 0.9575], ["O", 0.4282, 0.3608, 0.5511], ["O", 0.3544, 0.8369, 0.6398], ["Sr", 0.7027, 0.2585, 0.8492], ["O", 0.1562, 0.1897, 0.7351], ["Hf", 0.2322, 0.8221, 0.6814], ["O", 0.5397, 0.6866, 0.6264], ["O", 0.7547, 0.4959, 0.7259], ["O", 0.1116, 0.7894, 0.718], ["O", 0.2068, 0.6865, 0.5767], ["O", 0.7199, 0.376, 0.5711], ["Sr", 0.0801, 0.2584, 0.5975], ["O", 0.1123, 0.8319, 0.6366], ["O", 0.6267, 0.6636, 0.9753], ["Sr", 0.1978, 0.8582, 0.7739], ["Hf", 0.6616, 0.5558, 0.8406], ["Sr", 0.3329, 0.7768, 0.5235], ["Sr", 0.2535, 0.0847, 0.9237], ["O", 0.2233, 0.6675, 0.7838], ["O", 0.2187, 0.5661, 0.9639], ["O", 0.0867, 0.6389, 0.8565], ["O", 0.5422, 0.3247, 0.6608], ["O", 0.3822, 0.2926, 0.7913], ["Sr", 0.6002, 0.0528, 0.9036], ["Hf", 0.4265, 0.9934, 0.83], ["O", 0.8905, 0.2459, 0.5994], ["Sr", 0.6584, 0.0637, 0.7723], ["O", 0.6493, 0.8666, 0.7536], ["O", 0.3977, 0.442, 0.9083], ["Sr", 0.0181, 0.5308, 0.966], ["O", 0.136, 0.3042, 0.659], ["O", 0.5461, 0.4654, 0.8148], ["Sr", 0.5259, 0.5982, 0.9213], ["Sr", 0.7279, 0.9156, 0.6926], ["Sr", 0.7063, 0.025, 0.4804], ["O", 0.4086, 0.7234, 0.9628], ["O", 0.611, 0.441, 0.9464], ["O", 0.8559, 0.4249, 0.4677], ["O", 0.4688, 0.0781, 0.6121], ["O", 0.072, 0.9373, 0.8218], ["Sr", 0.4221, 0.8393, 0.9036], ["Hf", 0.1394, 0.5703, 0.8137], ["O", 0.8901, 0.2888, 0.7489], ["O", 0.558, 0.2153, 0.9645], ["Sr", 0.5995, 0.7649, 0.5213], ["O", 0.8373, 0.0197, 0.7936], ["O", 0.0229, 0.1434, 0.8233], ["Sr", 0.9675, 0.1216, 0.7528], ["O", 0.7331, 0.5924, 0.8921], ["O", 0.3253, 0.2567, 0.488], ["O", 0.1975, 0.3939, 0.5788], ["O", 0.6097, 0.8616, 0.8998], ["Sr", 0.5421, 0.1219, 0.6707], ["O", 0.9089, 0.9333, 0.6619], ["O", 0.6474, 0.2742, 0.7841], ["O", 0.6298, 0.8943, 0.6255], ["O", 0.9856, 0.5445, 0.6881], ["Sr", 0.0944, 0.5454, 0.5485], ["O", 0.9614, 0.2069, 0.9524], ["Sr", 0.2056, 0.4693, 0.6448], ["Hf", 0.1532, 0.0788, 0.8417], ["Hf", 0.1166, 0.8158, 0.5786], ["O", 0.4883, 0.7163, 0.7689], ["Sr", 0.2051, 0.3468, 0.7702], ["Hf", 0.8306, 0.536, 0.6812], ["O", 0.3956, 0.3433, 0.9799], ["O", 0.9806, 0.9497, 0.4862], ["O", 0.1295, 0.1073, 0.4656], ["O", 0.8382, 0.3666, 0.6649], ["O", 0.3812, 0.9006, 0.4623], ["O", 0.7486, 0.0528, 0.9517], ["Hf", 0.4128, 0.3517, 0.6924], ["Sr", 0.0776, 0.8181, 0.877], ["O", 0.9924, 0.4561, 0.9034], ["O", 0.4184, 0.8421, 0.8359], ["O", 0.8587, 0.1129, 0.8726], ["O", 0.4467, 0.6333, 0.5492], ["Sr", 0.5426, 0.2702, 0.5953], ["O", 0.3917, 0.4786, 0.6553], ["Sr", 0.9273, 0.0175, 0.9285], ["O", 0.2461, 0.4745, 0.8332], ["O", 0.0739, 0.7297, 0.9635], ["Hf", 0.8347, 0.4652, 0.9003], ["O", 0.2436, 0.6614, 0.6735], ["O", 0.4872, 0.9134, 0.5519], ["O", 0.017, 0.7527, 0.544], ["Sr", 0.5386, 0.2563, 0.4903], ["Hf", 0.0508, 0.9874, 0.6434], ["O", 0.2197, 0.9075, 0.5522], ["Sr", 0.1047, 0.0446, 0.5298], ["Hf", 0.1761, 0.1643, 0.6797], ["Hf", 0.5081, 0.8256, 0.652], ["O", 0.8955, 0.8882, 0.8756], ["O", 0.4192, 0.5729, 0.4717], ["Sr", 0.3532, 0.1314, 0.7496], ["O", 0.5367, 0.2618, 0.8873], ["O", 0.5005, 0.4556, 0.7288], ["Sr", 0.7222, 0.7137, 0.6128], ["O", 0.5324, 0.7339, 0.6973], ["O", 0.7231, 0.991, 0.5478], ["O", 0.0555, 0.4888, 0.7775], ["Sr", 0.2097, 0.5261, 0.8978], ["O", 0.3318, 0.8313, 0.7243], ["O", 0.047, 0.5582, 0.4803], ["Sr", 0.7628, 0.7773, 0.9173], ["O", 0.2739, 0.4692, 0.5151], ["O", 0.4617, 0.9861, 0.772], ["O", 0.0229, 0.9587, 0.588], ["Hf", 0.4306, 0.505, 0.5214], ["O", 0.6464, 0.6324, 0.4678], ["Hf", 0.8362, 0.3949, 0.6073], ["Sr", 0.3869, 0.6147, 0.7189], ["Hf", 0.2826, 0.3178, 0.5397], ["Sr", 0.1339, 0.5972, 0.7246], ["Sr", 0.3052, 0.0086, 0.606], ["Sr", 0.7136, 0.2951, 0.7172], ["Sr", 0.7648, 0.2436, 0.9614], ["Hf", 0.9193, 0.0085, 0.8378], ["O", 0.1877, 0.9844, 0.6802], ["Sr", 0.3608, 0.6464, 0.6117], ["O", 0.271, 0.4362, 0.7179], ["O", 0.2079, 0.2052, 0.8709], ["O", 0.5289, 0.0696, 0.4675], ["O", 0.7298, 0.216, 0.4877], ["Hf", 0.5909, 0.0141, 0.5812], ["O", 0.7223, 0.6496, 0.806], ["Sr", 0.9963, 0.3414, 0.6994]]}, "structure_after_r2scan": {"lattice_angstrom": [[12.697, 0.0, 0.0], [0.0, 12.697, 0.0], [0.0, 0.0, 36.481]], "sites_fractional": [["Ga", 0.0377, 0.0097, 0.442], ["In", 0.2153, 0.2274, 0.4374], ["Ga", 0.9796, 0.4839, 0.4423], ["In", 0.3013, 0.7798, 0.4274], ["Ga", 0.4613, 0.9913, 0.435], ["In", 0.8041, 0.277, 0.4404], ["Ga", 0.5863, 0.5123, 0.4528], ["In", 0.7369, 0.7504, 0.4342], ["Sb", 0.1051, 0.3754, 0.3927], ["Sb", 0.3728, 0.1352, 0.3919], ["Sb", 0.1255, 0.8762, 0.3916], ["Sb", 0.4094, 0.623, 0.3891], ["Sb", 0.633, 0.3729, 0.3984], ["Sb", 0.8998, 0.1219, 0.3964], ["Sb", 0.6046, 0.8796, 0.3916], ["Sb", 0.8903, 0.6341, 0.395], ["Ga", 0.9984, 0.2467, 0.348], ["In", 0.2523, 0.0043, 0.3473], ["Ga", 0.0037, 0.7524, 0.3484], ["In", 0.2538, 0.5075, 0.3502], ["Ga", 0.5038, 0.2553, 0.3506], ["In", 0.7519, 0.0033, 0.3514], ["Ga", 0.5006, 0.7537, 0.3453], ["In", 0.7538, 0.5047, 0.3512], ["Sb", 0.1164, 0.125, 0.3045], ["Sb", 0.3836, 0.375, 0.3045], ["Sb", 0.1164, 0.625, 0.3045], ["Sb", 0.3836, 0.875, 0.3045], ["Sb", 0.6164, 0.125, 0.3045], ["Sb", 0.8836, 0.375, 0.3045], ["Sb", 0.6164, 0.625, 0.3045], ["Sb", 0.8836, 0.875, 0.3045], ["Ga", 0.0, 0.0, 0.261], ["In", 0.25, 0.25, 0.261], ["Ga", 0.0, 0.5, 0.261], ["In", 0.25, 0.75, 0.261], ["Ga", 0.5, 0.0, 0.261], ["In", 0.75, 0.25, 0.261], ["Ga", 0.5, 0.5, 0.261], ["In", 0.75, 0.75, 0.261], ["Sb", 0.1164, 0.375, 0.2175], ["Sb", 0.3836, 0.125, 0.2175], ["Sb", 0.1164, 0.875, 0.2175], ["Sb", 0.3836, 0.625, 0.2175], ["Sb", 0.6164, 0.375, 0.2175], ["Sb", 0.8836, 0.125, 0.2175], ["Sb", 0.6164, 0.875, 0.2175], ["Sb", 0.8836, 0.625, 0.2175], ["Ga", 0.0, 0.25, 0.174], ["In", 0.25, 0.0, 0.174], ["Ga", 0.0, 0.75, 0.174], ["In", 0.25, 0.5, 0.174], ["Ga", 0.5, 0.25, 0.174], ["In", 0.75, 0.0, 0.174], ["Ga", 0.5, 0.75, 0.174], ["In", 0.75, 0.5, 0.174], ["Sb", 0.1164, 0.125, 0.1305], ["Sb", 0.3836, 0.375, 0.1305], ["Sb", 0.1164, 0.625, 0.1305], ["Sb", 0.3836, 0.875, 0.1305], ["Sb", 0.6164, 0.125, 0.1305], ["Sb", 0.8836, 0.375, 0.1305], ["Sb", 0.6164, 0.625, 0.1305], ["Sb", 0.8836, 0.875, 0.1305], ["Ga", 0.0008, 0.998, 0.0897], ["In", 0.2508, 0.2464, 0.0854], ["Ga", 0.9976, 0.5007, 0.0831], ["In", 0.2572, 0.7391, 0.0869], ["Ga", 0.5049, 0.9949, 0.0868], ["In", 0.7584, 0.2439, 0.0856], ["Ga", 0.5097, 0.4914, 0.0895], ["In", 0.7499, 0.7494, 0.0848], ["Sb", 0.115, 0.357, 0.0355], ["Sb", 0.3802, 0.1074, 0.0437], ["Sb", 0.1027, 0.8597, 0.0487], ["Sb", 0.393, 0.604, 0.0447], ["Sb", 0.622, 0.3734, 0.0428], ["Sb", 0.8933, 0.1102, 0.0416], ["Sb", 0.6098, 0.8675, 0.0385], ["Sb", 0.8711, 0.6204, 0.0376], ["Ga", 0.0406, 0.1853, 0.9924], ["In", 0.2306, 0.9807, 0.006], ["Ga", 0.9777, 0.7753, 0.9972], ["In", 0.2924, 0.4533, 0.9993], ["Ga", 0.4877, 0.2474, 0.0062], ["In", 0.7701, 0.969, 0.998], ["Ga", 0.5116, 0.7137, 0.998], ["In", 0.7069, 0.514, 0.9874], ["Hf", 0.509, 0.8489, 0.7387], ["Sr", 0.2524, 0.5137, 0.4595], ["O", 0.7579, 0.8404, 0.48], ["O", 0.772, 0.5265, 0.6305], ["Sr", 0.4185, 0.6355, 0.8163], ["O", 0.7888, 0.4351, 0.843], ["Sr", 0.4227, 0.0485, 0.5281], ["O", 0.5943, 0.1329, 0.5425], ["O", 0.777, 0.6872, 0.5479], ["O", 0.6078, 0.446, 0.4998], ["O", 0.292, 0.0385, 0.8072], ["Hf", 0.532, 0.3509, 0.7717], ["Sr", 0.8793, 0.8528, 0.5326], ["Sr", 0.641, 0.8183, 0.834], ["O", 0.1086, 0.0084, 0.8869], ["O", 0.1523, 0.1027, 0.979], ["O", 0.2359, 0.706, 0.4728], ["O", 0.6934, 0.1218, 0.6129], ["Sr", 0.5935, 0.5159, 0.6578], ["O", 0.2612, 0.8876, 0.9592], ["O", 0.5528, 0.6456, 0.8608], ["O", 0.8781, 0.8558, 0.9724], ["O", 0.5384, 0.9308, 0.6901], ["O", 0.5893, 0.0245, 0.8347], ["Sr", 0.7895, 0.1798, 0.552], ["O", 0.8112, 0.6883, 0.6822], ["O", 0.0311, 0.1111, 0.6774], ["O", 0.5102, 0.2409, 0.7279], ["Sr", 0.6846, 0.6634, 0.7443], ["O", 0.8382, 0.4796, 0.9552], ["O", 0.3516, 0.2012, 0.679], ["Hf", 0.505, 0.3311, 0.9314], ["O", 0.8105, 0.3091, 0.9022], ["Sr", 0.37, 0.307, 0.854], ["O", 0.4016, 0.0125, 0.8825], ["O", 0.9407, 0.468, 0.5724], ["Sr", 0.0005, 0.2449, 0.886], ["Sr", 0.7895, 0.5048, 0.5221], ["Sr", 0.8718, 0.4293, 0.7811], ["O", 0.1684, 0.1023, 0.6228], ["Sr", 0.8501, 0.1308, 0.6493], ["O", 0.2552, 0.1776, 0.5463], ["O", 0.7325, 0.098, 0.7026], ["Sr", 0.0556, 0.7425, 0.4735], ["Sr", 0.9877, 0.754, 0.6733], ["O", 0.2502, 0.7162, 0.9041], ["Hf", 0.2413, 0.7258, 0.9559], ["O", 0.4447, 0.3446, 0.5423], ["O", 0.3754, 0.8242, 0.638], ["Sr", 0.7138, 0.2463, 0.8488], ["O", 0.1736, 0.1856, 0.7321], ["Hf", 0.2506, 0.8125, 0.679], ["O", 0.5605, 0.6778, 0.6231], ["O", 0.7753, 0.4924, 0.7251], ["O", 0.1291, 0.7834, 0.7151], ["O", 0.2308, 0.6875, 0.574], ["O", 0.7269, 0.3608, 0.5721], ["Sr", 0.0966, 0.2504, 0.5944], ["O", 0.1306, 0.8254, 0.6337], ["O", 0.627, 0.6563, 0.9729], ["Sr", 0.2145, 0.8493, 0.772], ["Hf", 0.6705, 0.5517, 0.8411], ["Sr", 0.3499, 0.7674, 0.5201], ["Sr", 0.2533, 0.074, 0.9221], ["O", 0.2382, 0.6552, 0.7802], ["O", 0.2222, 0.5588, 0.9614], ["O", 0.0929, 0.6304, 0.8511], ["O", 0.5641, 0.3156, 0.6593], ["O", 0.3975, 0.2872, 0.7897], ["Sr", 0.5965, 0.0488, 0.905], ["Hf", 0.4371, 0.9859, 0.8281], ["O", 0.9097, 0.2455, 0.5986], ["Sr", 0.6715, 0.0567, 0.77], ["O", 0.6649, 0.8611, 0.7505], ["O", 0.4004, 0.4292, 0.9066], ["Sr", 0.0222, 0.5252, 0.9667], ["O", 0.1465, 0.2989, 0.6564], ["O", 0.5578, 0.4673, 0.8111], ["Sr", 0.5179, 0.5849, 0.9208], ["Sr", 0.7464, 0.9086, 0.6905], ["Sr", 0.6847, 0.0135, 0.4896], ["O", 0.4091, 0.7157, 0.961], ["O", 0.6134, 0.4316, 0.9447], ["O", 0.8701, 0.4125, 0.4632], ["O", 0.4867, 0.0655, 0.6044], ["O", 0.0844, 0.9297, 0.8183], ["Sr", 0.4237, 0.8307, 0.9016], ["Hf", 0.1502, 0.5604, 0.8096], ["O", 0.9028, 0.2786, 0.7451], ["O", 0.5573, 0.2055, 0.964], ["Sr", 0.6252, 0.7457, 0.5195], ["O", 0.8505, 0.0133, 0.7891], ["O", 0.0369, 0.1367, 0.8191], ["Sr", 0.9832, 0.1134, 0.7494], ["O", 0.742, 0.5852, 0.8925], ["O", 0.2663, 0.3178, 0.481], ["O", 0.202, 0.3944, 0.5764], ["O", 0.6113, 0.8561, 0.9012], ["Sr", 0.5602, 0.1126, 0.6676], ["O", 0.9265, 0.9285, 0.6578], ["O", 0.664, 0.2743, 0.7825], ["O", 0.6503, 0.8851, 0.6244], ["O", 0.0029, 0.5443, 0.6831], ["Sr", 0.1068, 0.5502, 0.5462], ["O", 0.9651, 0.197, 0.9504], ["Sr", 0.227, 0.4617, 0.6443], ["Hf", 0.1632, 0.0697, 0.8391], ["Hf", 0.1409, 0.815, 0.5759], ["O", 0.5019, 0.7095, 0.7664], ["Sr", 0.2222, 0.3403, 0.7675], ["Hf", 0.8475, 0.5315, 0.6795], ["O", 0.3968, 0.3373, 0.9786], ["O", 0.0074, 0.935, 0.4835], ["O", 0.1307, 0.1072, 0.4613], ["O", 0.8585, 0.366, 0.6635], ["O", 0.3833, 0.8904, 0.4598], ["O", 0.751, 0.05, 0.9498], ["Hf", 0.4329, 0.3426, 0.6897], ["Sr", 0.0776, 0.8087, 0.8728], ["O", 0.0018, 0.452, 0.9028], ["O", 0.4305, 0.835, 0.8339], ["O", 0.8686, 0.1106, 0.8679], ["O", 0.4768, 0.6326, 0.5445], ["Sr", 0.5613, 0.2622, 0.5926], ["O", 0.4124, 0.4665, 0.6508], ["Sr", 0.9245, 0.0082, 0.924], ["O", 0.2533, 0.4646, 0.8307], ["O", 0.0749, 0.7216, 0.9635], ["Hf", 0.8435, 0.4581, 0.8993], ["O", 0.2615, 0.6524, 0.6711], ["O", 0.539, 0.9079, 0.5446], ["O", 0.0439, 0.7498, 0.541], ["Sr", 0.5707, 0.2556, 0.4919], ["Hf", 0.0691, 0.9815, 0.6403], ["O", 0.2499, 0.9078, 0.5518], ["Sr", 0.1294, 0.0398, 0.5256], ["Hf", 0.1915, 0.1608, 0.6768], ["Hf", 0.5283, 0.812, 0.6506], ["O", 0.9004, 0.8856, 0.87], ["O", 0.4451, 0.5324, 0.4666], ["Sr", 0.3675, 0.1237, 0.7473], ["O", 0.5433, 0.2512, 0.8867], ["O", 0.5184, 0.448, 0.726], ["Sr", 0.7449, 0.7079, 0.6101], ["O", 0.5497, 0.7215, 0.6954], ["O", 0.7602, 0.9872, 0.5516], ["O", 0.0681, 0.4777, 0.773], ["Sr", 0.2065, 0.5186, 0.8953], ["O", 0.3482, 0.8231, 0.722], ["O", 0.0589, 0.5465, 0.4778], ["Sr", 0.7488, 0.7591, 0.9258], ["O", 0.3021, 0.4943, 0.5218], ["O", 0.4744, 0.978, 0.77], ["O", 0.0471, 0.956, 0.5846], ["Hf", 0.4605, 0.4989, 0.5196], ["O", 0.6627, 0.6298, 0.4631], ["Hf", 0.846, 0.3913, 0.6045], ["Sr", 0.4026, 0.6071, 0.7182], ["Hf", 0.288, 0.329, 0.5358], ["Sr", 0.1486, 0.5921, 0.7213], ["Sr", 0.322, 0.9976, 0.6119], ["Sr", 0.7267, 0.2906, 0.7145], ["Sr", 0.7715, 0.2411, 0.9601], ["Hf", 0.9303, 0.0041, 0.8338], ["O", 0.212, 0.9774, 0.6751], ["Sr", 0.3823, 0.6355, 0.6074], ["O", 0.2892, 0.4274, 0.7141], ["O", 0.2135, 0.1958, 0.8691], ["O", 0.5132, 0.0781, 0.4702], ["O", 0.7508, 0.1989, 0.4856], ["Hf", 0.6251, 0.0017, 0.582], ["O", 0.7292, 0.6507, 0.8081], ["Sr", 0.0148, 0.343, 0.6996]]}, "definitions": "The barrier for holes is the channel's valence edge less the insulator's, and that for electrons is the insulator's conduction edge less the channel's. By our own rule, the glass's valence edge passes over one filled level for every 20 anions, which in oxides usually puts it 0.2 to 0.7 eV under the highest, and with nitrogen can put it further. Its conduction edge passes over up to as many empty levels that are spread over fewer than ten atoms.", "notes_on_the_results": {"caveats": ["The channel has next to no gap in this calculation, and any that the real one has would lower the barrier for electrons."]}, "run_times": ["r²SCAN and HSE06 on the channel's crystal in our DFT code (8 atoms): 296 s on 16 vCPUs (Intel Xeon).", "melt, quench and vibrations of the glass with PET-MAD, 6 runs (99 atoms): 1,727 to 2,499 s each on 4 vCPUs (AMD EPYC).", "r²SCAN relaxation of the glass in our DFT code, 6 runs (99 atoms): 224 to 1,028 s each on 16 vCPUs (AMD EPYC, Intel Xeon).", "levels of the glass in our DFT code, once with HSE06 and twice with dielectric-dependent PBE0, 6 runs (99 atoms): 492 to 1,170 s each on 16 vCPUs (AMD EPYC, Intel Xeon).", "melt and quench of the insulator on the channel with PET-MAD, 10 runs (261 atoms): 684 to 2,355 s each on 16 vCPUs (AMD EPYC, Intel Xeon).", "r²SCAN relaxation of the stack in our DFT code, 10 runs (261 atoms): 625 to 1,396 s each on 16 vCPUs (AMD EPYC, Intel Xeon)."]}